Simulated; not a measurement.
{"formula": "TiCo4Al", "space_group": "F-43m", "property": "plasma frequency and Fermi velocity", "method": {"name": "r²SCAN", "program": "The DFT code and BoltzTraP2 26.3.1", "known_error": "In our tests on 28 metals, its plasma frequencies missed the measured ones by 13% in the median and were mostly too high, most of all in the magnets Fe and FeSn, at 1.7 and 2.6 times the measured."}, "notes": ["BoltzTraP2 interpolated the bands from 256 irreducible k-points. The sums over the Fermi surface are at 300 K, without spin–orbit coupling. The plasma frequency is Drude's, unscreened. All electrons are taken to have one mean free path λ, which isn't calculated. Correlations that make electrons heavier are left out.", "These are the figures of the magnetic order that is given, and can change much with that order.", "The remaining notes are on the crystal's structure and ground state.", "r²SCAN puts the magnetic metals Cr, Fe and Co too low in energy beside many of their compounds, so one that has been made can seem unstable, most of all where that element is among its competing phases.", "r²SCAN can give a metal moments that are too large, or that the real one lacks, and can choose the wrong order."], "values": {"plasma_frequency_eV": 3.36, "rms_fermi_velocity_1e5_m_per_s": 2.27, "resistivity_times_mean_free_path_1e-16_ohm_m2": 10.6, "spin_polarisation_of_current_percent": -5}, "structure": {"cell": {"a": 6.645}, "sites": [["Ti", "4a", 0, 0, 0], ["Co", "16e", 0.6252, 0.6252, 0.6252], ["Al", "4c", 0.25, 0.25, 0.25]], "relaxed_in": "r²SCAN", "starting_structure": "a calculated one from the Alexandria database"}, "ground_state": {"method": "r²SCAN", "program": "dft", "energy_above_hull_meV_per_atom": 161, "magnetic_order": "ferrimagnetic"}, "notes_on_the_results": {"notes": ["The mean plasma frequency is 2.31 eV for the majority spin and 2.44 eV for the minority spin, which add in squares. In these sums the two spins have 0.24 and 0.79 states per eV and atom, with root-mean-square velocities of 3.25 and 1.88 × 10⁵ m/s. With one relaxation time, the current's spin polarisation is 5%, in favour of the minority spin."]}, "run_times": {"this_property": ["r²SCAN single point with band energies, 2 runs (6 atoms, 12×12×12 k-mesh, spin-polarised): 21 s (bands at 45 k-points) and 24 s (bands at 104 k-points) on 4 vCPUs (AMD EPYC).", "r²SCAN single point with band energies, 3 runs (6 atoms, 12×12×12 k-mesh, spin-polarised): from 8 s (bands at 256 k-points) to 27 s (bands at 320 k-points) on 16 vCPUs, summing to 52 s.", "BoltzTraP2, band interpolation and Boltzmann transport, 3 runs (6 atoms): from 7 s (11 bands, 45 irreducible k-points) to 9 s (12 bands, 256 irreducible k-points) on 4 vCPUs (AMD EPYC), summing to 24 s.", "Together these used 18 vCPU-minutes."]}}